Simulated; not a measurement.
{"formula": "MnF2", "space_group": "P4_2/mnm", "property": "surface energy and band edges", "of": {"face": "(1 0 1)", "termination": "F, with Mn at 0.84 Å beneath it as cut"}, "method": {"name": "r²SCAN+U (U = 1.7 eV on Mn) on a slab, with HSE06 for the band edges that are marked so", "program": "dft", "known_error": "Magnets with a gap are untested, and on ten faces of other crystals ionisation energies were on average 0.8 eV too low in r²SCAN and 0.4 eV off in HSE06, and up to 1.7 and 1.1 too low. No slab in those tests had a U."}, "notes": ["The slab was started in the crystal's magnetic order, and no other was tried at the face.", "The band edges are the crystal's own, and leave out the face's states in the gap.", "The moments are sizes, for each element's outermost atoms, however deep those lie. Each is within a sphere whose radius is about 0.4 of its atom's shortest bond, so a change in that bond at the face changes the value by that alone.", "The cut breaks 13.9 Mn–F (2.14 Å) bonds per nm², for the two new faces together.", "With a U, the d or f electrons at a face may have several states, and no other was sought.", "The slab is bare and stoichiometric. A learned potential (PET-OMat) chose its cut and starting positions, from which r²SCAN+U relaxed it, with its middle held. A reconstruction may have been missed.", "The remaining notes are on the crystal's structure and ground state.", "In our tests on five chlorides and bromides, the gap in r²SCAN with a U was up to 1.5 eV too narrow. We have tested no fluoride, whose gap may be several eV too narrow.", "r²SCAN+U can choose the wrong magnetic order, or give one to a crystal that really has none."], "caution": "Some of these results are doubtful; see the notes after them.", "structure": {"cell": {"a": 4.887, "c": 3.319}, "sites": [["Mn", "2a", 0, 0, 0], ["F", "4f", 0.3051, 0.3051, 0]], "relaxed_in": "r²SCAN+U (U = 1.7 eV on Mn)", "starting_structure": "a measured one from the Crystallography Open Database", "slab": {"atoms": 36, "thickness_A": 16.5, "surface_cell": {"a": 4.89, "b": 5.91, "gamma": 90.0}}}, "values": {"surface_energy_J_per_m2": 0.62, "ionisation_energy_eV": 6.4, "electron_affinity_eV": 2.74, "ionisation_energy_hse06_eV": 7.14, "electron_affinity_hse06_eV": 2.33, "gap_at_face_eV": 3.55, "filled_surface_states_above_valence_top_eV": 0.11, "tensile_surface_stress_averaged_over_directions_N_per_m": 0.6, "outer_atoms_move_out_from_slab_middle_A": {"F": -0.14}, "moment_within_spheres_of_topmost_atoms_μB": {"Mn": 4.12}, "their_moment_within_spheres_in_the_crystal_μB": {"Mn": 4.26}}, "ground_state": {"method": "r²SCAN+U", "program": "dft", "energy_above_hull_meV_per_atom": 0, "magnetic_order": "antiferromagnetic"}, "notes_on_the_results": {"notes": ["The crystal itself has a stress across the face that comes to 0.4 N/m, so the surface stress may be off by about as much."]}, "run_times": {"this_property": ["The learned potential PET-OMat, first guess at the structure, which DFT may not use (6 atoms): 12 s on 4 vCPUs (AMD EPYC).", "The learned potential PET-OMat, screening and relaxations of candidate slabs, 3 runs (at most 96 atoms): from 27 s (1 face) to 4.5 min (13 faces) on 16 vCPUs, summing to 5.4 min.", "r²SCAN+U relaxation in a fixed cell, 6 runs (spin-polarised, cell with vacuum): from 15 s (24 atoms, 15 k-points, 4 steps) to 43 s (30 atoms, 20 k-points, 4 steps) on 16 vCPUs (AMD EPYC), summing to 2.5 min.", "r²SCAN+U single point, 6 runs (spin-polarised): from 9 s (6 atoms, 175 k-points) to 42 s (24 atoms, 21 k-points, cell with vacuum) on 4 vCPUs (AMD EPYC), summing to 2.0 min.", "r²SCAN+U single point, 6 runs (spin-polarised, cell with vacuum): from 12 s (24 atoms, 20 k-points) to 33 s (36 atoms, 20 k-points) on 16 vCPUs (AMD EPYC), summing to 2.0 min.", "r²SCAN+U single point with band energies, 3 runs (spin-polarised, cell with vacuum): from 48 s (36 atoms, 21 k-points, bands at 28 k-points) to 74 s (30 atoms, 35 k-points, bands at 37 k-points) on 16 vCPUs (AMD EPYC), summing to 3.2 min.", "r²SCAN+U single point with band energies, 2 runs (6 atoms, bands at 1 k-point, spin-polarised): 6 s (108 k-points) and 7 s (64 k-points) on 4 vCPUs (AMD EPYC).", "HSE06 single point with band energies (6 atoms, 64 k-points, bands at 2 k-points, spin-polarised): 15 s on 16 vCPUs (AMD EPYC).", "HSE06 single point, 3 runs (spin-polarised, cell with vacuum): from 3.6 min (18 atoms, 12 k-points) to 6.4 min (24 atoms, 9 k-points) on 16 vCPUs (AMD EPYC), summing to 16 min.", "Together these used 7.9 vCPU-hours.", "These runs were for 3 cuts of its faces together."]}}